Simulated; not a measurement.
{"formula": "C11H18Cl2N4OZn", "space_group": "P-1", "property": "band gap", "method": {"name": "HSE06, without phonons or spin–orbit coupling, but for the values that name the coupling", "program": "dft", "known_error": "In our tests on crystals of molecules or rare-gas atoms, HSE06's gap was 2 to 4.6 eV narrower than our G₀W₀'s and 3.8 narrower than one measured band gap, though 0.3 above one edge of absorption."}, "notes": ["Coordinates of k are in the reciprocal axes of the conventional cell."], "structure": {"cell": {"a": 8.431, "b": 9.374, "c": 9.487, "alpha": 84.89, "beta": 80.39, "gamma": 72.82}, "sites": [["N", "2i", 0.0508, 0.1626, 0.3526], ["N", "2i", 0.1113, 0.8142, 0.6629], ["N", "2i", 0.2746, 0.3691, 0.197], ["N", "2i", 0.4274, 0.3923, 0.1736], ["H", "2i", 0.0513, 0.5581, 0.7973], ["H", "2i", 0.0567, 0.5128, 0.6192], ["H", "2i", 0.0894, 0.3703, 0.7566], ["H", "2i", 0.0651, 0.8176, 0.22], ["H", "2i", 0.1459, 0.8243, 0.7592], ["H", "2i", 0.1597, 0.8206, 0.9743], ["H", "2i", 0.2044, 0.1248, 0.6594], ["H", "2i", 0.2461, 0.2642, 0.5339], ["H", "2i", 0.2634, 0.8302, 0.2402], ["H", "2i", 0.3146, 0.0762, 0.4865], ["H", "2i", 0.2782, 0.9188, 0.9181], ["H", "2i", 0.3308, 0.4797, 0.9019], ["H", "2i", 0.3763, 0.4283, 0.7219], ["H", "2i", 0.4297, 0.8135, 0.6091], ["H", "2i", 0.4466, 0.8, 0.422], ["H", "2i", 0.4621, 0.6381, 0.5365], ["H", "2i", 0.4547, 0.297, 0.8561], ["H", "2i", 0.467, 0.6909, 0.8624], ["Zn", "2i", 0.2319, 0.1708, 0.1878], ["C", "2i", 0.0182, 0.4844, 0.7318], ["C", "2i", 0.0516, 0.1773, 0.4921], ["C", "2i", 0.1131, 0.7898, 0.4343], ["C", "2i", 0.1645, 0.4997, 0.2365], ["C", "2i", 0.172, 0.7679, 0.2775], ["C", "2i", 0.2137, 0.7855, 0.5379], ["C", "2i", 0.2123, 0.1592, 0.5462], ["C", "2i", 0.2493, 0.6079, 0.2385], ["C", "2i", 0.3979, 0.7578, 0.526], ["C", "2i", 0.4183, 0.5343, 0.1965], ["C", "2i", 0.428, 0.415, 0.8223], ["O", "2i", 0.2624, 0.8213, 0.91], ["Cl", "2i", 0.1124, 0.1726, -0.0083], ["Cl", "2i", 0.475, 0.0001, 0.2056]], "relaxed_in": "r²SCAN+rVV10", "starting_structure": "a measured one from the Crystallography Open Database"}, "values": {"band_gap_eV": 5.56, "gap_type": "direct", "valence_top_at": "zone-boundary point k = (0.5, 0, 0)", "conduction_bottom_at": "zone-boundary point k = (0.5, 0, 0)", "least_direct_gap_eV": 5.56, "band_gap_with_spin_orbit_eV": 5.56}, "ground_state": {"method": "r²SCAN+rVV10", "program": "dft", "energy_above_hull_meV_per_atom": 139, "band_gap_eV": 4.66, "magnetic_order": "none"}, "notes_on_the_results": {"notes": ["Spin–orbit coupling doesn't change the gap in r²SCAN on this structure, and so is taken not to change HSE06's."]}, "run_times": {"this_property": ["HSE06 single point with band energies (74 atoms, 8 k-points, bands at 4 k-points): 38 s on 32 vCPUs (Intel Xeon).", "r²SCAN single point, 2 runs (74 atoms): 15 s (18 k-points) and 40 s (60 k-points) on 16 vCPUs (Intel Xeon).", "r²SCAN single point with band energies, 3 runs (74 atoms, 18 k-points): from 28 s (bands at 30 k-points) to 63 s (bands at 69 k-points) on 16 vCPUs (Intel Xeon), summing to 2.5 min.", "r²SCAN+SOC single point with band energies (74 atoms, 18 k-points, with a search for the band edges over many further k-points): 48 s on 16 vCPUs (Intel Xeon).", "Together these used 88 vCPU-minutes.", "Of these, the runs added for a study of the band edges with spin–orbit coupling (methods run: r²SCAN, r²SCAN+SOC) used 67 vCPU-minutes.", "A calculation may also rest on runs that weren't added for it."]}}